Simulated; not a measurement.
{"formula": "NiPdCu6", "space_group": "P4/mmm", "property": "Bader charges", "method": {"name": "r²SCAN, with Bader's analysis of the density", "program": "our DFT code", "known_error": "In our tests on over 100 crystals, our DFT code's and VASP's mean charges of an element differed by 0.01 e in the median, and by about 0.3 e at most, in perchlorates, where our DFT code's match a calculation with all the electrons."}, "notes": ["Sites are numbered by element in the order of the structure's list, and are given only where an element's atoms differ by 0.05 e or more.", "A Bader charge is not an oxidation state: in a salt it's usually smaller, and in an alloy it also counts how the atoms share the space.", "Our own script averages the atoms' charges, and gives any maximum of the density on a bond between two like atoms of a non-metal or metalloid to those atoms.", "Electrons between the atoms, as in an electride, count as an atom's unless the density has a maximum there."], "structure": {"cell": {"a": 3.616, "c": 7.197}, "sites": [["Ni", "1a", 0, 0, 0], ["Pd", "1b", 0, 0, 0.5], ["Cu", "1c", 0.5, 0.5, 0], ["Cu", "1d", 0.5, 0.5, 0.5], ["Cu", "4i", 0, 0.5, 0.2391]], "relaxed_in": "r²SCAN", "starting_structure": "a calculated one from the Alexandria database"}, "values": {"mean_charges_e": {"Ni": -0.07, "Pd": -0.4, "Cu": 0.08}, "charges_of_unlike_sites_e": {"Cu1": 0.02, "Cu2": 0.14, "Cu3": 0.08}, "mean_basin_volumes_Å3": {"Ni": 11.5, "Pd": 15.4, "Cu": 11.2}}, "ground_state": {"method": "r²SCAN", "program": "our DFT code", "energy_above_hull_meV_per_atom": 23, "magnetic_order": "none"}, "run_times": {"this_property": ["Our DFT code, r²SCAN single point with Bader charges (8 atoms, 968 k-points): 30 s on 4 vCPUs (AMD EPYC)."]}}